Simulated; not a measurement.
{"material": "amorphous SiO₂/largely crystalline HfO₂ with an oxide layer of 75% Ta and 25% Ca", "family": "dipole layers between amorphous silica and largely crystalline hafnia", "design": {"dopant": "Ca", "codopant": "Ta", "share": 75}, "added_cations_1e14_per_cm2": {"Ca": 1.81, "Ta": 5.44}, "method": "Learned potentials made this structure. NEP89 quenched the two films, and PET-MAD relaxed them, and then, with every mass set to 25 u, melted the middle of the stack at 5000 K, held it at 3200 K for 4.5 ps, cooled it to 1400 K in 9 ps and then to 100 K, and relaxed it. r²SCAN at 500 eV (PAW, Γ point, dipole correction) then relaxed it for up to 12 steps, towards 0.12 eV/Å. Atoms tagged 0 stayed where the potentials put them, and those tagged 2 moved as one body. The undoped stacks' and crystalline oxides' values were calculated beforehand in the DFT code, with the same PAW files. A threshold shift is the vacuum step of a blank, which is the same stack with a layer of HfO₂, less this stack's.", "check_against_measurements": "This method missed its check: for six elements, differences between mean shifts were 0.32 V off, where 0.25 was allowed and predicting no change gives 0.44. That supports a large change's direction, and not its size. The other quantities are unchecked. No measured shift was compared for Ca.", "limits": "There is no silicon channel, gate metal or fixed charge, and the layer was put at the interface by hand. The potentials have no explicit long-range electrostatics. PET-MAD's energies favour large dipoles more than r²SCAN's do, so it probably exaggerates differences between layers. The slab's free faces can set its gap. The melt's height is fixed by an assumed volume for each oxide, which the added thickness mostly repeats.", "note": "This is one small glass. Its step scatters from glass to glass by 0.6 to 1.2 V, depending on the layer, so only the mean of many is a prediction. A state's shares are as the DFT code divides it among the atoms, and another division would give other shares.", "zero_of_the_shifts": "The blank only adds HfO₂ to HfO₂, which should shift nothing, yet its vacuum step lies 0.26 ± 0.05 V from that of the stack with no layer, for an unknown cause. So the zero of these shifts is unsure by about that much, and those from the blank were mostly more negative than the measured ones.", "threshold_shift_of_all_cells_V": {"mean": -0.268, "standard_error": 0.07, "cells": 128, "mean_from_the_stack_with_no_layer": -0.003}, "r2SCAN": {"vacuum_step_hafnia_less_silica_eV": -1.446, "slab_gap_eV": 3.753, "highest_filled_state_shares": {"Si": 0.0, "O": 0.94, "Hf": 0.06, "Ta": 0.0, "Ca": 0.0}, "lowest_empty_state_shares": {"Si": 0.0, "O": 0.34, "Hf": 0.06, "Ta": 0.58, "Ca": 0.01}, "threshold_shift_V": -0.062, "largest_force_left_eV_per_angstrom": 0.118, "dopants": {"Ca": {"effective_coordination_number": 5.51, "oxygen_bond_angstrom": 2.367, "share_of_its_oxygens_on_Si": 0.25, "share_of_its_oxygens_on_Hf": 0.42}, "Ta": {"effective_coordination_number": 4.79, "oxygen_bond_angstrom": 1.92, "share_of_its_oxygens_on_Si": 0.32, "share_of_its_oxygens_on_Hf": 0.32}}, "Si_O_Si_bridges": 43, "oxygens_on_one_Si": 10, "O_O_bonds": 0}, "structure_from_the_learned_potentials": {"cell_angstrom": [10.5, 10.5, 30.0], "elements": "Si O O O O O O Si O Si O O Si O Si Si O O O O O O O Si O Si Si Si O Si O O Si O Si O O O Si Si O O O O O O Si Si O O O O O O Si Si O O O O O Si Si O O O O Si O Si O Si O Hf Hf O Hf Hf Hf O O Hf Hf O O Hf Hf O Hf O O O O O O O Hf O Hf Hf O O O Hf O O O O O O Hf O O Hf O O O Hf O O O Hf O O O Hf O Hf O O O O O O O Hf Hf O Hf Hf O O O O Ta Ta Ta O O O Ca Ta O O O O O Ta O O O O Ca O O O Ta O O", "tags": "0001010101010001011001101010100111000001011010011110001100101100101111101222212122212212112121222111122122112211111112222221122111212121122121111111111111111111111111111", "positions_angstrom": [[4.192, 7.309, 6.492], [10.113, 2.678, 7.168], [5.676, 0.878, 5.37], [4.772, 4.57, 12.358], [7.445, 2.252, 6.876], [6.311, 6.683, 12.426], [2.158, 2.069, 6.647], [3.592, 8.536, 11.297], [2.629, 6.923, 6.265], [9.147, 0.065, 12.812], [1.363, 6.406, 8.593], [3.977, 7.262, 12.427], [7.486, 5.762, 8.827], [6.693, 7.176, 8.714], [5.198, 10.013, 6.19], [8.291, 0.333, 9.996], [8.448, 8.192, 6.626], [7.534, 5.264, 10.359], [9.942, 6.497, 13.447], [10.499, 6.681, 6.225], [5.989, 3.708, 5.503], [3.744, 2.852, 10.637], [1.351, 8.157, 13.411], [3.377, 1.341, 7.443], [0.12, 7.382, 11.047], [1.363, 6.176, 6.965], [9.885, 0.527, 15.629], [5.959, 2.256, 6.253], [5.235, 1.861, 12.563], [1.162, 3.162, 7.329], [6.44, 9.789, 7.211], [9.603, 3.934, 10.768], [1.336, 6.63, 10.211], [7.686, 0.767, 13.112], [8.837, 1.728, 7.473], [5.156, 6.067, 6.133], [8.263, 9.516, 9.029], [6.666, 4.734, 7.873], [5.213, 7.354, 9.33], [0.594, 3.804, 11.328], [4.788, 8.552, 5.586], [7.273, 2.893, 11.448], [4.843, 5.999, 10.174], [4.737, 2.256, 7.353], [6.818, 0.502, 10.688], [1.644, 3.34, 8.884], [6.424, 5.077, 6.279], [6.732, 1.476, 11.986], [3.988, 3.203, 18.606], [3.006, 2.94, 13.287], [9.388, 0.354, 11.216], [8.926, 6.031, 8.143], [8.643, 1.626, 9.081], [3.774, 10.405, 6.859], [4.169, 3.09, 12.183], [8.161, 4.23, 11.447], [4.245, 7.67, 8.09], [7.83, 5.786, 5.778], [4.968, 8.567, 10.384], [1.404, 4.589, 6.642], [0.433, 3.746, 12.928], [10.436, 7.767, 12.639], [8.938, 6.659, 6.633], [8.978, 0.225, 6.861], [0.638, 10.38, 16.405], [2.813, 1.052, 8.94], [1.47, 5.14, 10.923], [2.406, 2.311, 9.894], [1.267, 2.333, 11.044], [4.983, 6.048, 11.782], [8.194, 4.672, 13.007], [8.029, 9.513, 7.419], [4.497, 4.256, 20.924], [9.57, 1.411, 24.203], [4.322, 9.244, 23.102], [0.824, 7.805, 24.626], [6.071, 1.409, 24.203], [9.394, 0.993, 20.464], [9.57, 6.66, 24.202], [4.187, 9.438, 21.022], [2.572, 8.128, 22.809], [7.82, 9.247, 23.105], [2.572, 6.657, 24.199], [5.489, 9.457, 13.42], [0.818, 5.365, 24.568], [0.821, 3.994, 23.1], [8.868, 8.197, 19.55], [7.816, 5.367, 24.575], [2.638, 4.351, 19.925], [0.832, 1.294, 20.892], [7.822, 2.559, 24.629], [4.2, 0.993, 16.493], [6.072, 2.88, 22.814], [1.6, 3.776, 18.254], [7.822, 7.809, 24.63], [4.321, 7.806, 24.628], [7.82, 3.997, 23.103], [6.784, 2.386, 17.907], [6.0, 10.387, 20.444], [1.097, 9.314, 18.036], [7.844, 9.403, 20.908], [2.571, 2.877, 22.808], [4.319, 2.556, 24.628], [9.43, 4.553, 20.24], [7.816, 0.118, 24.578], [9.559, 0.158, 22.618], [4.322, 6.994, 14.988], [1.497, 7.703, 16.436], [0.824, 2.556, 24.627], [2.567, 0.153, 22.617], [2.684, 2.263, 17.464], [8.3, 6.486, 20.406], [5.599, 9.996, 18.491], [8.431, 3.24, 17.397], [7.827, 4.408, 15.853], [2.534, 6.196, 19.397], [9.296, 4.91, 18.322], [0.822, 9.244, 23.101], [9.57, 8.132, 22.814], [6.066, 0.157, 22.618], [0.818, 0.115, 24.57], [4.321, 3.995, 23.1], [2.568, 5.403, 22.616], [7.222, 1.425, 20.378], [3.275, 8.761, 17.985], [6.072, 6.657, 24.202], [6.065, 5.406, 22.616], [6.357, 5.781, 20.547], [6.293, 4.768, 18.939], [1.79, 9.154, 20.16], [4.322, 0.114, 24.573], [0.058, 7.68, 18.666], [6.072, 8.13, 22.814], [4.508, 1.371, 20.377], [9.559, 5.407, 22.617], [5.834, 2.912, 19.556], [2.598, 0.495, 20.546], [9.571, 2.882, 22.814], [2.571, 1.408, 24.2], [3.441, 7.895, 19.792], [4.321, 5.364, 24.572], [6.029, 8.831, 15.955], [7.645, 4.03, 21.035], [0.835, 4.223, 20.924], [1.562, 3.947, 14.402], [2.456, 7.635, 14.881], [5.666, 7.759, 13.926], [9.297, 6.902, 16.105], [3.318, 9.298, 15.324], [2.545, 7.663, 10.418], [0.587, 5.802, 17.356], [7.964, 8.216, 16.202], [7.665, 8.129, 18.029], [2.159, 0.673, 18.525], [9.335, 2.657, 19.401], [8.711, 9.846, 15.761], [10.114, 0.665, 13.992], [8.819, 5.455, 14.659], [7.358, 7.075, 14.697], [10.429, 4.55, 15.341], [2.283, 5.62, 14.682], [9.322, 8.945, 12.88], [3.662, 0.44, 13.734], [9.829, 10.096, 19.116], [5.287, 7.326, 20.009], [1.953, 2.633, 15.647], [4.613, 9.752, 16.918], [9.397, 1.875, 16.327], [3.124, 9.872, 11.939]]}, "structure_after_r2SCAN": {"cell_angstrom": [10.5, 10.5, 30.0], "elements": "Si O O O O O O Si O Si O O Si O Si Si O O O O O O O Si O Si Si Si O Si O O Si O Si O O O Si Si O O O O O O Si Si O O O O O O Si Si O O O O O Si Si O O O O Si O Si O Si O Hf Hf O Hf Hf Hf O O Hf Hf O O Hf Hf O Hf O O O O O O O Hf O Hf Hf O O O Hf O O O O O O Hf O O Hf O O O Hf O O O Hf O O O Hf O Hf O O O O O O O Hf Hf O Hf Hf O O O O Ta Ta Ta O O O Ca Ta O O O O O Ta O O O O Ca O O O Ta O O", "tags": "0001010101010001011001101010100111000001011010011110001100101100101111101222212122212212112121222111122122112211111112222221122111212121122121111111111111111111111111111", "positions_angstrom": [[4.192, 7.309, 6.492], [10.113, 2.678, 7.168], [5.676, 0.878, 5.37], [4.856, 4.503, 12.318], [7.445, 2.252, 6.876], [6.368, 6.62, 12.381], [2.158, 2.069, 6.647], [3.592, 8.472, 11.337], [2.629, 6.923, 6.265], [9.204, -0.02, 12.819], [1.363, 6.406, 8.593], [4.01, 7.169, 12.418], [7.486, 5.762, 8.827], [6.693, 7.176, 8.714], [5.198, 10.013, 6.19], [8.328, 0.319, 10.003], [8.448, 8.192, 6.626], [7.55, 5.223, 10.345], [9.871, 6.39, 13.477], [10.499, 6.681, 6.225], [5.989, 3.708, 5.503], [3.771, 2.822, 10.62], [1.377, 7.91, 13.333], [3.377, 1.341, 7.443], [0.073, 7.251, 11.034], [1.363, 6.176, 6.965], [9.982, 0.338, 15.691], [5.959, 2.256, 6.253], [5.289, 1.802, 12.549], [1.162, 3.162, 7.329], [6.44, 9.789, 7.211], [9.639, 3.905, 10.747], [1.337, 6.58, 10.212], [7.756, 0.725, 13.119], [8.837, 1.728, 7.473], [5.156, 6.067, 6.133], [8.263, 9.516, 9.029], [6.666, 4.734, 7.873], [5.213, 7.354, 9.33], [0.625, 3.768, 11.313], [4.788, 8.552, 5.586], [7.31, 2.813, 11.38], [4.856, 5.975, 10.143], [4.737, 2.256, 7.353], [6.857, 0.427, 10.707], [1.644, 3.34, 8.884], [6.424, 5.077, 6.279], [6.79, 1.417, 11.989], [4.059, 2.527, 18.579], [3.068, 2.883, 13.254], [9.433, 0.313, 11.221], [8.926, 6.031, 8.143], [8.643, 1.626, 9.081], [3.774, 10.405, 6.859], [4.233, 3.03, 12.156], [8.181, 4.161, 11.406], [4.245, 7.67, 8.09], [7.83, 5.786, 5.778], [4.951, 8.541, 10.402], [1.404, 4.589, 6.642], [0.485, 3.699, 12.908], [10.402, 7.62, 12.629], [8.938, 6.659, 6.633], [8.978, 0.225, 6.861], [0.787, 10.335, 16.525], [2.813, 1.052, 8.94], [1.521, 5.091, 10.914], [2.42, 2.308, 9.884], [1.284, 2.29, 11.025], [5.036, 5.986, 11.746], [8.2, 4.523, 12.983], [8.029, 9.513, 7.419], [4.795, 3.69, 20.775], [9.82, 0.739, 24.13], [4.573, 8.572, 23.029], [1.074, 7.133, 24.553], [6.322, 0.737, 24.13], [9.619, 0.481, 20.406], [9.82, 5.988, 24.129], [4.45, 8.755, 20.955], [2.822, 7.456, 22.736], [8.07, 8.575, 23.032], [2.822, 5.985, 24.126], [5.554, 9.334, 13.449], [1.068, 4.693, 24.495], [1.072, 3.322, 23.027], [9.042, 7.61, 19.494], [8.066, 4.695, 24.502], [2.85, 3.826, 19.854], [1.082, 0.728, 20.798], [8.073, 1.887, 24.556], [4.256, 0.707, 16.372], [6.322, 2.208, 22.741], [1.765, 3.37, 18.184], [8.073, 7.137, 24.556], [4.571, 7.134, 24.555], [8.07, 3.325, 23.03], [6.823, 1.724, 17.746], [6.24, 9.751, 20.404], [1.226, 8.886, 17.982], [8.051, 8.78, 20.87], [2.822, 2.205, 22.735], [4.57, 1.884, 24.554], [9.675, 3.991, 20.18], [8.067, -0.554, 24.505], [9.81, -0.514, 22.545], [4.349, 6.811, 14.929], [1.39, 7.521, 16.304], [1.074, 1.884, 24.554], [2.817, -0.519, 22.544], [2.656, 1.763, 17.364], [8.477, 5.904, 20.346], [5.526, 9.529, 18.494], [8.288, 2.994, 17.373], [7.77, 4.165, 15.818], [2.811, 5.683, 19.356], [9.495, 4.447, 18.277], [1.072, 8.572, 23.028], [9.82, 7.46, 22.741], [6.317, -0.515, 22.544], [1.068, -0.557, 24.497], [4.572, 3.323, 23.028], [2.818, 4.731, 22.543], [7.42, 0.81, 20.246], [3.407, 8.161, 17.735], [6.322, 5.986, 24.129], [6.316, 4.734, 22.543], [6.565, 5.087, 20.452], [6.752, 4.02, 18.809], [2.083, 8.59, 20.005], [4.572, -0.557, 24.5], [0.258, 7.18, 18.643], [6.323, 7.458, 22.741], [4.741, 0.765, 20.465], [9.809, 4.735, 22.544], [5.948, 2.209, 19.412], [2.85, -0.089, 20.5], [9.821, 2.21, 22.741], [2.822, 0.736, 24.127], [3.767, 7.372, 19.544], [4.571, 4.692, 24.499], [6.099, 8.618, 15.941], [7.92, 3.438, 21.005], [1.084, 3.634, 20.862], [1.6, 3.724, 14.407], [2.464, 7.419, 14.816], [5.716, 7.625, 13.928], [9.298, 6.591, 16.151], [3.302, 9.08, 15.26], [2.52, 7.632, 10.46], [0.727, 5.417, 17.267], [8.035, 7.968, 16.219], [7.757, 7.83, 18.051], [2.506, 0.087, 18.455], [9.534, 2.133, 19.363], [8.923, 9.546, 15.83], [10.181, 0.489, 14.04], [8.823, 5.225, 14.666], [7.381, 6.863, 14.709], [10.418, 4.292, 15.294], [2.3, 5.377, 14.861], [9.351, 8.854, 12.845], [3.767, 0.349, 13.803], [10.015, 9.56, 19.092], [5.577, 6.652, 19.805], [1.967, 2.308, 15.548], [4.623, 9.451, 16.854], [9.373, 1.672, 16.313], [3.137, 9.796, 12.016]]}, "run_times": ["melt and quench of 2 cells with the learned potential PET-MAD, 64 runs (169 atoms): 2,121 to 4,996 s each on 4 vCPUs (AMD EPYC, Intel Xeon).", "r²SCAN relaxation, 128 runs (169 atoms): 104 to 1,045 s each on 16 vCPUs (AMD EPYC, Intel Xeon).", "HSE06 single point, 4 runs (169 atoms): 406 to 755 s each on 16 vCPUs (AMD EPYC)."]}